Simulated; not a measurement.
{"material": "amorphous Ge₄₇In₉S₃₀Te₁₄", "family": "selector and phase-change alloys", "design": {"base": "Ge", "second": "Te", "second_percent": 14, "third": "S", "third_percent": 30, "fourth": "In", "fourth_percent": 9}, "nominal_atomic_percent": {"Ge": 47.0, "In": 9.0, "S": 30.0, "Te": 14.0}, "method": "One cell of this glass, which learned potentials quenched from the melt and DFT then relaxed. One cell's values scatter about the glass's. The melts were cooled under a load, which was chosen to bring six trial glasses near their measured densities. So fast a quench leaves more disorder than a real glass has, and the composition may really crystallise or unmix. VASP then calculated the cells in r²SCAN+rVV10 at one k-point, without spin. A cell counts as relaxed if no force is over 0.15 eV/Å. A learned potential proposes how the ions follow a strain or a field, and directions in which it slides are pinned. That can leave one cell's modulus a fifth too high. The moduli are Voigt's averages, an upper bound. Neighbours are counted within 0.4 Å of the sum of their covalent radii but not across four-membered rings, and their means are over the atoms. The mean bond length averages each kind of bond's median. The formation energy is from the elements' crystals and molecules, whose runs had their own cutoff and k-meshes, with no correction. The electrons' responses are plain r²SCAN's. The spectrum is of independent electrons on a finer mesh, with the empty bands raised by HSE06's shift. Tauc's line is fitted where α is 100,000 to 400,000 per cm. The index is at 1550 nm, from that spectrum alone. The index leaves out the defects' absorption, below the Tauc gap or under 0.25 eV in r²SCAN. A nearly gapless cell's index can be a fifth from the others'.", "check_against_measurements": {"summary": "Against measurements on chalcogenide films and glasses, this method's mean error, and its root-mean-square error in a change, were: density 3% low and 4% (32 cases, and 1 with no value); Young's modulus 14% low and 20% (32 cases); index 7% high and 11% (18 cases); dielectric constant κ 4% high and 24% (8 cases, and 2 with no value); Tauc gap 22% low and 29% (27 cases). Over amorphous materials of all sorts, they were 1% high and 2% for 50 bond lengths, and 1% high and 13% for 53 coordination numbers. Between like materials the Tauc gap did no better than predicting no change. There were too few cases to judge dielectric constant κ. No formation energy or thermal conductivity was compared.", "properties": {"density": {"bar": "met", "least_change_taken_as_resolved": "10%"}, "Young's modulus": {"bar": "missed, with an error in a change of 20%, against a bar of 13% and 44% for predicting no change", "least_change_taken_as_resolved": "22%"}, "refractive index": {"bar": "missed, with an error in a change of 11%, against a bar of 3.5% and 22% for predicting no change", "least_change_taken_as_resolved": "13%"}, "mean bond length": {"bar": "missed, with an error in a change of 2.7% among films, against a bar of 2% and 22% for predicting no change", "least_change_taken_as_resolved": "4%"}, "mean coordination number": {"bar": "missed, with an error in a change of 13% (15% among films), against a bar of 10% and 69% for predicting no change", "least_change_taken_as_resolved": "17%"}}, "failed": {"Tauc gap, between like materials": "an error in a change of 29%, against a bar of 9% and 24% for predicting no change"}}, "atoms_in_the_cell": {"Ge": 48, "In": 10, "S": 31, "Te": 14}, "density_g_per_cm3": 4.619, "youngs_modulus_gpa": 39.205, "mean_coordination": 3.107, "mean_bond_length_angstrom": 2.511, "formation_energy_ev_per_atom": -0.115, "bulk_modulus_gpa": 24.371, "shear_modulus_gpa": 15.913, "failures": [], "structure_from_the_learned_potential": {"cubic_cell_side_angstrom": 13.87, "positions_angstrom": {"Ge": [[2.148, 3.992, 12.673], [6.687, 0.066, 10.235], [2.826, 0.177, 5.087], [5.779, 5.223, 1.186], [1.377, 7.62, 11.246], [13.346, 8.541, 4.081], [5.697, 12.52, 8.316], [4.378, 0.974, 10.936], [6.38, 3.428, 8.215], [11.74, 11.896, 5.984], [9.588, 12.685, 6.974], [11.871, 11.419, 1.843], [3.045, 6.407, 8.189], [0.461, 7.519, 1.885], [6.321, 1.816, 0.335], [2.268, 13.771, 11.785], [10.729, 5.067, 9.365], [13.794, 10.939, 6.928], [10.872, 13.523, 1.158], [6.888, 6.225, 3.92], [5.447, 4.899, 10.015], [13.714, 6.869, 13.227], [0.984, 12.854, 4.042], [0.891, 13.459, 1.655], [8.249, 3.196, 13.364], [3.56, 12.636, 7.001], [0.523, 1.463, 7.55], [13.043, 7.14, 6.141], [12.232, 12.785, 9.539], [7.628, 13.484, 2.945], [13.676, 3.915, 7.232], [2.989, 13.428, 0.273], [9.309, 9.428, 3.895], [7.331, 11.671, 6.491], [7.382, 8.866, 7.152], [2.958, 4.715, 10.295], [11.211, 6.796, 12.642], [3.308, 4.651, 0.947], [6.377, 6.451, 6.456], [10.502, 7.614, 8.819], [8.954, 7.204, 2.785], [9.301, 6.57, 0.418], [11.601, 10.371, 4.009], [3.225, 7.47, 3.593], [9.57, 13.299, 12.843], [1.081, 10.462, 4.805], [10.719, 6.074, 6.17], [4.285, 1.148, 1.663]], "In": [[7.104, 0.455, 5.581], [8.224, 9.69, 11.386], [3.029, 9.697, 13.598], [4.295, 3.422, 4.767], [2.855, 9.22, 8.5], [10.214, 2.58, 8.343], [7.559, 5.069, 11.623], [12.997, 10.904, 12.59], [12.575, 2.397, 11.85], [10.692, 2.653, 3.648]], "S": [[5.366, 7.257, 2.453], [1.393, 1.85, 12.721], [5.039, 2.588, 12.468], [4.214, 5.669, 6.006], [10.312, 4.892, 11.593], [9.622, 1.695, 12.355], [10.968, 8.371, 11.037], [0.791, 5.558, 5.996], [2.198, 9.012, 2.025], [7.724, 2.074, 9.432], [2.926, 2.805, 2.297], [2.119, 2.255, 5.42], [0.146, 11.372, 1.088], [5.458, 2.044, 6.644], [12.539, 13.176, 11.807], [9.862, 13.669, 3.186], [11.609, 3.832, 6.272], [12.342, 1.223, 9.015], [0.061, 4.648, 13.417], [9.4, 4.332, 1.063], [4.07, 11.564, 0.866], [1.904, 5.725, 2.554], [4.664, 0.203, 3.741], [1.29, 10.002, 11.734], [5.251, 6.848, 8.914], [7.778, 4.717, 7.012], [9.45, 8.835, 6.067], [8.228, 7.99, 9.116], [9.547, 1.063, 6.362], [6.324, 4.048, 3.25], [7.544, 7.154, 13.037]], "Te": [[3.786, 7.294, 12.52], [12.868, 0.261, 5.182], [1.446, 12.261, 8.61], [7.086, 10.933, 3.805], [2.906, 2.363, 9.128], [3.581, 10.299, 5.672], [13.561, 8.722, 8.259], [13.335, 4.96, 9.625], [9.5, 12.437, 9.545], [7.139, 13.166, 0.216], [10.891, 9.749, 0.134], [12.826, 1.379, 1.317], [5.138, 10.54, 9.882], [11.203, 6.136, 3.47]]}}, "structure_relaxed_by_dft": {"cubic_cell_side_angstrom": 13.865, "positions_angstrom": {"Ge": [[2.13, 3.935, 12.777], [6.656, 13.8, 10.332], [2.817, 0.205, 5.137], [5.812, 5.212, 1.247], [1.455, 7.629, 11.255], [13.329, 8.559, 4.023], [5.659, 12.27, 8.408], [4.37, 0.958, 10.99], [6.376, 3.27, 8.328], [11.693, 11.867, 5.952], [9.515, 12.589, 6.927], [11.951, 11.466, 1.843], [3.075, 6.039, 7.846], [0.525, 7.637, 1.81], [6.369, 1.77, 0.344], [2.255, 13.77, 11.823], [10.722, 5.207, 9.311], [13.798, 10.978, 6.865], [10.87, 13.524, 1.157], [6.97, 6.166, 4.018], [5.291, 4.718, 10.064], [13.744, 6.839, 13.193], [0.96, 12.934, 4.025], [0.927, 13.604, 1.645], [8.252, 3.2, 13.362], [3.518, 12.634, 7.066], [0.506, 1.473, 7.591], [13.036, 7.2, 6.125], [12.215, 12.911, 9.553], [7.555, 13.374, 2.82], [13.797, 4.021, 7.246], [3.08, 13.442, 0.289], [9.266, 9.39, 3.896], [7.169, 11.857, 6.338], [7.373, 8.889, 7.149], [2.701, 4.758, 10.382], [11.201, 6.82, 12.642], [3.324, 4.705, 0.986], [6.442, 6.427, 6.643], [10.485, 7.742, 8.861], [8.986, 7.153, 2.789], [9.293, 6.551, 0.415], [11.551, 10.359, 3.964], [3.292, 7.536, 3.603], [9.676, 13.32, 12.772], [1.021, 10.525, 4.688], [10.757, 5.998, 6.154], [4.314, 1.22, 1.695]], "In": [[7.025, 0.537, 5.417], [8.124, 9.618, 11.446], [3.121, 9.75, 13.554], [4.316, 3.414, 4.776], [2.901, 8.756, 8.029], [10.206, 2.679, 8.292], [7.499, 5.033, 11.567], [13.074, 10.952, 12.569], [12.541, 2.608, 11.829], [10.567, 2.495, 3.724]], "S": [[5.464, 7.242, 2.498], [1.318, 1.801, 12.794], [4.974, 2.573, 12.556], [4.314, 5.813, 5.746], [10.297, 4.968, 11.536], [9.66, 1.729, 12.365], [10.913, 8.466, 11.087], [0.815, 5.66, 5.894], [2.27, 9.103, 1.994], [7.732, 1.912, 9.529], [2.993, 2.898, 2.414], [2.096, 2.278, 5.504], [0.227, 11.483, 1.069], [5.395, 1.98, 6.718], [12.492, 13.241, 11.834], [9.772, 13.455, 3.162], [11.723, 3.786, 6.252], [12.308, 1.343, 9.09], [0.045, 4.642, 13.596], [9.411, 4.323, 1.08], [4.137, 11.588, 0.975], [1.925, 5.836, 2.557], [4.654, 0.24, 3.768], [1.388, 10.068, 11.685], [5.263, 6.6, 8.804], [7.763, 4.579, 7.087], [9.449, 8.829, 6.071], [8.172, 7.975, 9.13], [9.441, 1.002, 6.402], [6.41, 3.991, 3.307], [7.522, 7.138, 13.012]], "Te": [[3.847, 7.272, 12.572], [12.768, 0.27, 5.184], [1.279, 12.452, 8.557], [6.992, 10.822, 3.787], [2.785, 2.36, 9.219], [3.522, 10.363, 5.588], [13.724, 8.774, 8.251], [13.355, 5.179, 9.608], [9.536, 12.227, 9.494], [7.145, 13.118, 0.03], [11.013, 9.74, 0.162], [12.744, 1.454, 1.351], [4.869, 10.191, 9.732], [11.25, 6.064, 3.478]]}}, "run_times": ["melt and quench on a learned NEP in LAMMPS, and an anneal on PET-MAD-S 1.6, 6 runs (97 to 103 atoms): 1,291 to 1,624 s each on 4 vCPUs (AMD EPYC).", "r²SCAN+rVV10 relaxation in VASP, 6 runs (97 to 103 atoms): 535 to 1,570 s each on 16 vCPUs (AMD EPYC).", "r²SCAN response to a field in VASP, 3 runs (97 to 103 atoms): 1,099 to 5,364 s each on 16 vCPUs (AMD EPYC, Intel Xeon).", "r²SCAN+rVV10 force constants in VASP, 3 runs (97 to 103 atoms): 403 to 616 s each on 16 vCPUs (AMD EPYC, Intel Xeon).", "r²SCAN+rVV10 elastic constants in VASP, 6 runs (97 to 103 atoms): 647 to 1,080 s each on 16 vCPUs (AMD EPYC, Intel Xeon).", "HSE06 levels in VASP, 4 runs (97 to 103 atoms): 124 to 220 s each on 16 vCPUs (AMD EPYC, Intel Xeon).", "r²SCAN optical spectrum in VASP, 4 runs (97 to 103 atoms): 290 to 543 s each on 16 vCPUs (AMD EPYC, Intel Xeon).", "r²SCAN response to a field in VASP, with no result: 3,273 s on 16 vCPUs (Intel Xeon)."]}